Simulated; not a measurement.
{"formula": "MnGa2Se2S2", "space_group": "C2", "property": "Bader charges", "method": {"name": "r²SCAN, with Bader's analysis of the density", "program": "our DFT code", "known_error": "In our tests on over 100 crystals, our DFT code's and VASP's mean charges of an element differed by 0.01 e in the median, and by about 0.3 e at most, in perchlorates, where our DFT code's match a calculation with all the electrons."}, "notes": ["A Bader charge is not an oxidation state: in a salt it's usually smaller, and in an alloy it also counts how the atoms share the space.", "Our own script averages the atoms' charges, and gives any maximum of the density on a bond between two like atoms of a non-metal or metalloid to those atoms.", "The remaining notes are on the crystal's structure and ground state.", "r²SCAN can choose the wrong magnetic order, or give one to a crystal that really has none."], "caution": "The crystal's structure or ground state is in some doubt; see the notes after the results.", "values": {"mean_charges_e": {"Mn": 1.19, "Ga": 1.2, "Se": -0.82, "S": -0.98}, "mean_basin_volumes_Å3": {"Mn": 14.8, "Ga": 13.5, "Se": 32.2, "S": 29.1}}, "structure": {"cell": {"a": 7.829, "b": 10.535, "c": 5.525, "beta": 133.8}, "sites": [["Mn", "2a", 0, 0, 0], ["Ga", "2a", 0, 0.5078, 0], ["Ga", "2b", 0, 0.2632, 0.5], ["Se", "4c", 0.232, 0.6437, 0.4867], ["S", "4c", 0.2311, 0.3793, 0.9875]], "relaxed_in": "r²SCAN", "starting_structure": "a calculated one from the Open Quantum Materials Database"}, "ground_state": {"method": "r²SCAN", "program": "our DFT code", "energy_above_hull_meV_per_atom": 4, "magnetic_order": "antiferromagnetic"}, "notes_on_the_results": {"notes": ["The remaining notes are on the crystal's structure and ground state.", "Without a U, the gap in r²SCAN of a compound with moments on an open d shell can be several times too narrow."]}, "run_times": {"this_property": ["Our DFT code, r²SCAN single point with Bader charges (14 atoms, 128 k-points, spin-polarised): 73 s on 16 vCPUs (AMD EPYC)."]}}